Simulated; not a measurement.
{"material": "amorphous SiO₂/largely crystalline HfO₂ with an oxide layer of 50% Mo and 50% Zr", "family": "dipole layers between amorphous silica and largely crystalline hafnia", "design": {"dopant": "Zr", "codopant": "Mo", "share": 50}, "added_cations_1e14_per_cm2": {"Mo": 3.63, "Zr": 3.63}, "method": "Learned potentials made this structure. NEP89 quenched the two films, and PET-MAD relaxed them, and then, with every mass set to 25 u, melted the middle of the stack at 5000 K, held it at 3200 K for 4.5 ps, cooled it to 1400 K in 9 ps and then to 100 K, and relaxed it. r²SCAN at 500 eV (PAW, Γ point, dipole correction) then relaxed it for up to 12 steps, towards 0.12 eV/Å. Atoms tagged 0 stayed where the potentials put them, and those tagged 2 moved as one body. The undoped stacks' and crystalline oxides' values were calculated beforehand in the DFT code, with the same PAW files. A threshold shift is the vacuum step of a blank, which is the same stack with a layer of HfO₂, less this stack's.", "check_against_measurements": "This method missed its check: for six elements, differences between mean shifts were 0.32 V off, where 0.25 was allowed and predicting no change gives 0.44. That supports a large change's direction, and not its size. The other quantities are unchecked. No measured shift was compared for Mo. No measured shift was compared for Zr.", "limits": "There is no silicon channel, gate metal or fixed charge, and the layer was put at the interface by hand. The potentials have no explicit long-range electrostatics. PET-MAD's energies favour large dipoles more than r²SCAN's do, so it probably exaggerates differences between layers. The slab's free faces can set its gap. The melt's height is fixed by an assumed volume for each oxide, which the added thickness mostly repeats.", "note": "This is one small glass. Its step scatters from glass to glass by 0.6 to 1.2 V, depending on the layer, so only the mean of many is a prediction. A state's shares are as the DFT code divides it among the atoms, and another division would give other shares.", "zero_of_the_shifts": "The blank only adds HfO₂ to HfO₂, which should shift nothing, yet its vacuum step lies 0.26 ± 0.05 V from that of the stack with no layer, for an unknown cause. So the zero of these shifts is unsure by about that much, and those from the blank were mostly more negative than the measured ones. This layer's mean shift is negative from the blank and positive from the stack with no layer, so the calculation doesn't show which way it moves a threshold.", "threshold_shift_of_all_cells_V": {"mean": -0.153, "standard_error": 0.071, "cells": 123, "mean_from_the_stack_with_no_layer": 0.115}, "r2SCAN": {"vacuum_step_hafnia_less_silica_eV": 0.326, "slab_gap_eV": 1.069, "highest_filled_state_shares": {"O": 0.94, "Si": 0.0, "Hf": 0.06, "Zr": 0.0, "Mo": 0.0}, "lowest_empty_state_shares": {"O": 0.37, "Si": 0.01, "Hf": 0.03, "Zr": 0.0, "Mo": 0.59}, "threshold_shift_V": -2.117, "largest_force_left_eV_per_angstrom": 1.05, "dopants": {"Mo": {"effective_coordination_number": 4.56, "oxygen_bond_angstrom": 1.829, "share_of_its_oxygens_on_Si": 0.16, "share_of_its_oxygens_on_Hf": 0.58}, "Zr": {"effective_coordination_number": 4.76, "oxygen_bond_angstrom": 2.062, "share_of_its_oxygens_on_Si": 0.16, "share_of_its_oxygens_on_Hf": 0.68}}, "Si_O_Si_bridges": 44, "oxygens_on_one_Si": 8, "O_O_bonds": 0}, "structure_from_the_learned_potentials": {"cell_angstrom": [10.5, 10.5, 30.0], "elements": "O O Si O Si O Si O O O O Si O Si O O Si O O O O O O Si O O O O Si O O O Si Si Si O O Si O O Si O Si O O Si Si O O Si O Si Si O Si Si O O O O O O O O O O O Si O O Si Si Hf O O Hf O Hf Hf O O O O O O Hf O Hf O O O O O Hf Hf O Hf Hf O O Hf Hf O O Hf Hf Hf O O Hf O Hf O O O O O O Hf Hf O O O Hf O Hf O O O O O O O O O O O O Hf O O O Hf Hf O O O Zr Mo O O O O O O Mo O Mo O Mo Zr O Zr O O O O O O O Zr O", "tags": "1110001100010010101011111100111101111010010011000101000010111001101101012222221122122222112122221221112112112121112222121212112111211111211211211111111111111111111111111111", "positions_angstrom": [[6.456, 3.05, 10.176], [3.348, 5.754, 9.993], [0.295, 7.07, 12.337], [10.055, 2.446, 8.999], [4.059, 4.326, 6.049], [10.076, 6.903, 7.84], [2.636, 7.043, 10.679], [7.124, 1.259, 11.735], [9.13, 8.247, 5.962], [6.52, 6.773, 7.803], [8.006, 0.011, 5.894], [4.699, 9.363, 10.616], [5.602, 4.932, 5.983], [1.937, 6.441, 5.741], [1.411, 7.459, 9.74], [5.473, 0.71, 6.631], [6.639, 5.67, 12.089], [7.048, 4.171, 8.035], [7.991, 6.091, 12.836], [9.766, 10.467, 7.747], [9.156, 0.081, 10.117], [5.5, 8.256, 9.779], [4.329, 0.281, 9.941], [3.27, 1.478, 9.526], [6.74, 5.605, 10.434], [10.413, 5.534, 12.071], [3.003, 5.303, 5.203], [2.064, 6.485, 7.366], [8.914, 9.086, 10.774], [6.94, 3.983, 12.47], [1.277, 4.312, 9.374], [5.279, 6.396, 12.501], [3.913, 1.186, 6.475], [6.828, 10.35, 12.464], [7.337, 4.297, 9.638], [5.403, 9.7, 12.029], [1.968, 6.94, 12.18], [9.46, 9.825, 6.257], [8.936, 4.317, 10.148], [7.665, 1.368, 8.088], [1.809, 9.397, 5.998], [8.155, 8.044, 9.753], [6.841, 5.403, 6.98], [6.835, 9.361, 8.007], [7.968, 9.314, 12.068], [10.441, 3.604, 10.023], [6.793, 7.977, 8.862], [0.389, 10.054, 5.473], [3.007, 0.001, 5.766], [3.797, 2.4, 13.65], [3.948, 2.685, 5.756], [2.933, 4.426, 9.072], [1.074, 7.456, 8.201], [0.328, 6.162, 5.436], [9.141, 1.09, 8.763], [9.542, 6.713, 6.314], [2.635, 1.076, 19.118], [3.537, 4.511, 7.529], [3.616, 3.076, 9.7], [4.891, 2.379, 12.417], [0.196, 2.925, 11.511], [3.166, 1.264, 7.921], [1.465, 8.93, 7.561], [1.988, 1.275, 10.517], [3.471, 8.396, 11.103], [2.218, 7.992, 5.236], [10.169, 8.25, 11.415], [6.296, 2.635, 11.728], [8.254, 5.712, 6.2], [8.882, 2.377, 13.601], [6.946, 0.243, 7.137], [1.394, 1.812, 11.969], [9.84, 8.787, 24.36], [2.836, 2.289, 22.791], [8.085, 4.693, 24.787], [8.089, 0.879, 23.272], [9.834, 2.292, 22.788], [4.587, 0.879, 23.275], [4.668, 5.488, 19.209], [8.119, 1.08, 21.171], [2.837, 7.537, 22.775], [1.088, 9.931, 24.792], [2.137, 8.937, 18.464], [8.091, 9.936, 24.793], [9.838, 5.01, 22.972], [6.339, 8.788, 24.364], [6.337, 10.264, 22.982], [1.09, 6.125, 23.255], [4.547, 1.497, 21.016], [5.895, 4.085, 20.006], [4.585, 9.935, 24.797], [6.406, 6.33, 18.806], [9.843, 7.538, 22.772], [2.839, 3.543, 24.373], [6.338, 3.546, 24.368], [8.086, 2.25, 24.744], [9.738, 2.268, 20.733], [9.836, 3.544, 24.37], [9.84, 10.264, 22.976], [4.275, 6.362, 17.099], [2.653, 2.369, 20.654], [9.084, 4.387, 13.032], [4.589, 2.248, 24.748], [3.123, 4.005, 19.59], [1.276, 5.08, 19.398], [1.088, 0.878, 23.27], [0.785, 10.136, 19.352], [9.887, 5.925, 19.138], [1.088, 7.489, 24.73], [9.933, 7.483, 20.612], [1.088, 4.687, 24.788], [7.848, 5.21, 19.462], [1.171, 8.831, 20.9], [9.669, 9.004, 19.38], [6.338, 5.011, 22.967], [8.091, 7.495, 24.726], [6.333, 2.29, 22.788], [2.84, 5.008, 22.974], [2.92, 7.829, 20.627], [8.089, 6.128, 23.253], [5.034, 4.032, 17.232], [4.59, 4.692, 24.789], [8.261, 6.427, 21.116], [2.838, 8.786, 24.363], [0.999, 1.022, 21.126], [5.199, 10.465, 15.668], [1.084, 2.244, 24.745], [4.329, 6.323, 21.025], [0.08, 7.506, 13.907], [6.248, 1.282, 19.024], [6.34, 7.54, 22.774], [6.197, 5.523, 15.155], [1.136, 6.28, 21.083], [3.439, 6.236, 14.778], [8.276, 3.6, 20.719], [0.851, 3.558, 20.64], [4.592, 7.494, 24.726], [4.68, 1.338, 17.005], [6.502, 2.343, 20.725], [2.838, 10.262, 22.979], [3.772, 0.94, 14.383], [2.713, 6.548, 18.951], [4.588, 6.126, 23.253], [2.937, 7.944, 17.007], [1.137, 6.642, 16.544], [4.246, 9.2, 20.156], [2.445, 2.726, 12.797], [4.437, 0.201, 18.886], [8.199, 1.323, 14.96], [4.484, 9.304, 17.2], [9.273, 2.297, 16.373], [7.117, 0.534, 16.395], [1.367, 2.111, 15.595], [10.224, 1.507, 18.88], [5.034, 8.674, 14.619], [4.698, 5.077, 15.761], [7.029, 2.739, 15.292], [10.245, 6.55, 15.478], [6.8, 0.209, 14.03], [0.354, 2.127, 17.132], [3.987, 7.596, 13.529], [1.004, 0.603, 12.942], [6.498, 2.489, 17.318], [0.792, 0.254, 17.066], [4.123, 3.633, 14.648], [0.879, 3.708, 17.777], [8.935, 7.226, 16.255], [2.298, 8.953, 15.269], [9.611, 0.156, 14.924], [7.798, 3.725, 18.064], [1.262, 0.144, 14.953], [9.831, 4.889, 14.82]]}, "structure_after_r2SCAN": {"cell_angstrom": [10.5, 10.5, 30.0], "elements": "O O Si O Si O Si O O O O Si O Si O O Si O O O O O O Si O O O O Si O O O Si Si Si O O Si O O Si O Si O O Si Si O O Si O Si Si O Si Si O O O O O O O O O O O Si O O Si Si Hf O O Hf O Hf Hf O O O O O O Hf O Hf O O O O O Hf Hf O Hf Hf O O Hf Hf O O Hf Hf Hf O O Hf O Hf O O O O O O Hf Hf O O O Hf O Hf O O O O O O O O O O O O Hf O O O Hf Hf O O O Zr Mo O O O O O O Mo O Mo O Mo Zr O Zr O O O O O O O Zr O", "tags": "1110001100010010101011111100111101111010010011000101000010111001101101012222221122122222112122221221112112112121112222121212112111211111211211211111111111111111111111111111", "positions_angstrom": [[6.566, 3.171, 10.199], [3.299, 5.776, 10.011], [0.134, 7.004, 12.551], [10.055, 2.446, 8.999], [4.059, 4.326, 6.049], [10.076, 6.903, 7.84], [2.553, 7.035, 10.749], [7.182, 1.378, 11.687], [9.13, 8.247, 5.962], [6.52, 6.773, 7.803], [8.006, 0.011, 5.894], [4.673, 9.363, 10.637], [5.602, 4.932, 5.983], [1.937, 6.441, 5.741], [1.406, 7.519, 9.735], [5.473, 0.71, 6.631], [6.42, 5.882, 11.987], [7.048, 4.171, 8.035], [7.614, 6.451, 12.882], [9.766, 10.467, 7.747], [9.182, 0.046, 10.106], [5.484, 8.273, 9.787], [4.345, 0.27, 9.915], [3.308, 1.494, 9.517], [6.728, 5.716, 10.365], [9.998, 5.535, 12.804], [3.003, 5.303, 5.203], [2.064, 6.485, 7.366], [8.899, 9.062, 10.794], [6.704, 4.223, 12.497], [1.274, 4.351, 9.254], [5.032, 6.599, 12.33], [3.913, 1.186, 6.475], [6.848, 10.486, 12.435], [7.417, 4.413, 9.62], [5.399, 9.8, 12.033], [1.764, 6.813, 12.158], [9.46, 9.825, 6.257], [9.028, 4.506, 9.953], [7.665, 1.368, 8.088], [1.809, 9.397, 5.998], [8.143, 8.044, 9.752], [6.841, 5.403, 6.98], [6.835, 9.361, 8.007], [7.934, 9.389, 12.052], [10.447, 3.658, 9.957], [6.793, 7.977, 8.862], [0.389, 10.054, 5.473], [3.007, 0.001, 5.766], [3.862, 2.617, 13.576], [3.948, 2.685, 5.756], [2.927, 4.452, 9.068], [1.074, 7.456, 8.201], [0.328, 6.162, 5.436], [9.141, 1.09, 8.763], [9.542, 6.713, 6.314], [2.873, 1.568, 18.949], [3.537, 4.511, 7.529], [3.633, 3.101, 9.687], [4.954, 2.357, 12.375], [0.347, 3.017, 11.372], [3.166, 1.264, 7.921], [1.465, 8.93, 7.561], [2.056, 1.27, 10.508], [3.414, 8.416, 11.183], [2.218, 7.992, 5.236], [10.049, 8.115, 11.485], [6.355, 2.77, 11.735], [8.254, 5.712, 6.2], [8.947, 2.794, 13.479], [6.946, 0.243, 7.137], [1.481, 1.978, 11.895], [10.078, 9.254, 24.2], [3.075, 2.757, 22.632], [8.324, 5.161, 24.627], [8.327, 1.347, 23.112], [10.073, 2.759, 22.629], [4.826, 1.347, 23.115], [4.926, 5.946, 19.113], [8.366, 1.544, 20.994], [3.075, 8.004, 22.615], [1.326, 10.399, 24.632], [2.439, 9.416, 18.347], [8.33, 10.403, 24.633], [10.077, 5.477, 22.812], [6.577, 9.256, 24.204], [6.575, 10.731, 22.823], [1.328, 6.592, 23.095], [4.778, 1.958, 20.815], [6.137, 4.555, 19.882], [4.823, 10.402, 24.638], [6.654, 6.763, 18.616], [10.082, 8.005, 22.612], [3.077, 4.01, 24.213], [6.576, 4.013, 24.208], [8.324, 2.717, 24.584], [9.978, 2.731, 20.584], [10.075, 4.011, 24.211], [10.078, 10.731, 22.816], [4.522, 6.665, 16.947], [2.882, 2.849, 20.497], [8.359, 4.855, 13.947], [4.828, 2.715, 24.588], [3.35, 4.485, 19.428], [1.51, 5.552, 19.221], [1.326, 1.346, 23.111], [1.036, 10.586, 19.214], [10.113, 6.393, 18.934], [1.326, 7.956, 24.571], [10.167, 7.954, 20.463], [1.327, 5.155, 24.628], [8.097, 5.676, 19.323], [1.404, 9.312, 20.76], [9.926, 9.465, 19.206], [6.576, 5.478, 22.807], [8.329, 7.962, 24.566], [6.572, 2.758, 22.628], [3.078, 5.475, 22.814], [3.156, 8.306, 20.521], [8.327, 6.596, 23.093], [5.17, 4.328, 17.074], [4.828, 5.159, 24.629], [8.502, 6.892, 20.935], [3.076, 9.253, 24.203], [1.244, 1.502, 20.956], [5.422, 10.75, 15.626], [1.322, 2.712, 24.585], [4.579, 6.803, 20.874], [0.158, 7.802, 14.027], [6.484, 1.742, 18.866], [6.578, 8.008, 22.614], [6.416, 5.689, 15.014], [1.374, 6.754, 20.889], [3.562, 6.467, 14.717], [8.523, 4.061, 20.569], [1.074, 4.037, 20.431], [4.83, 7.962, 24.566], [4.894, 1.675, 16.842], [6.756, 2.805, 20.581], [3.076, 10.73, 22.819], [3.777, 1.168, 14.378], [2.992, 7.037, 18.806], [4.827, 6.594, 23.094], [3.205, 8.283, 16.974], [1.322, 7.172, 16.66], [4.49, 9.678, 20.085], [2.545, 2.922, 12.693], [4.666, 0.661, 18.81], [8.452, 1.639, 14.805], [4.788, 9.635, 17.149], [9.522, 2.644, 16.2], [7.339, 1.037, 16.245], [1.62, 2.502, 15.442], [10.48, 1.943, 18.705], [5.23, 8.878, 14.584], [4.854, 5.352, 15.616], [7.39, 3.321, 15.165], [10.288, 7.237, 15.769], [6.929, 0.457, 13.98], [0.615, 2.549, 16.976], [3.98, 7.973, 13.55], [1.16, 0.789, 12.926], [6.748, 2.934, 17.171], [1.076, 0.641, 16.899], [4.297, 3.863, 14.513], [1.098, 4.151, 17.593], [9.215, 8.301, 16.454], [2.614, 9.205, 15.102], [9.816, 0.542, 14.773], [8.024, 4.133, 17.93], [1.638, 0.489, 14.882], [9.423, 5.672, 15.517]]}, "run_times": ["melt and quench of 2 cells with the learned potential PET-MAD, 64 runs (172 atoms): 2,144 to 6,633 s each on 4 vCPUs (AMD EPYC, Intel Xeon).", "r²SCAN relaxation, 127 runs (172 atoms): 118 to 975 s each on 16 vCPUs (AMD EPYC, Intel Xeon).", "HSE06 single point, 4 runs (172 atoms): 532 to 841 s each on 16 vCPUs (AMD EPYC)."]}